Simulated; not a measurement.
{"formula": "NaPbBiO3", "space_group": "P2_1/m", "property": "effective masses", "method": {"name": "r²SCAN+rVV10 without spin–orbit coupling or phonons, as the bare bands' conductivity masses, averaged over each edge's carriers at 300 K", "program": "The DFT code and BoltzTraP2 26.3.1", "known_error": "Without spin–orbit coupling, masses in compounds of Tl, Pb, Bi, Po or At can be far off, and in our tests on two lead chalcogenides were about four times the measured ones or more."}, "notes": ["A carrier's mass is the harmonic mean over directions.", "The distance to the next band is the least at one k-point, among the states within 0.1 eV of the edge.", "Spin–orbit coupling on its heavy atoms can change the masses markedly.", "Coordinates of k are in the reciprocal axes of the conventional cell.", "The remaining notes are on the crystal's structure and ground state.", "Without spin–orbit coupling, a wide gap in r²SCAN+rVV10 of an oxide of Bi is typically within about 10% of the measured edge of absorption.", "With spin–orbit coupling a gap in r²SCAN+rVV10 is usually too narrow, so it needn't be nearer the real one than the gap without."], "values": {"electron_mass_mₑ": 0.8, "electron_masses_by_direction_mₑ": {"along b": 0.41, "at 7° from a": 1.1, "at 7° from the normal to the ab plane": 2.6}, "electron_mass_within_layers_mₑ": 0.68, "electron_density_of_states_mass_mₑ": 1.7, "effective_density_of_conduction_states_at_300_K_per_cm3": 5.4e+19, "conduction_bottom_at": "near k = (0.27, 0, 0.07)", "distance_to_the_next_conduction_band_eV": 0.35, "hole_mass_mₑ": 2.8, "hole_masses_by_direction_mₑ": {"at 6° from the normal to the ab plane": 1.9, "along b": 3.5, "at 6° from a": 3.9}, "hole_mass_within_layers_mₑ": 2.8, "hole_density_of_states_mass_mₑ": 4.4, "effective_density_of_valence_states_at_300_K_per_cm3": 2.3e+20, "valence_top_at": "Γ", "distance_to_the_next_valence_band_eV": 0.16}, "structure": {"cell": {"a": 7.609, "b": 3.39, "c": 8.025, "beta": 99.2}, "sites": [["Na", "2e", 0.1821, 0.25, 0.4887], ["Pb", "2e", 0.5341, 0.25, 0.7989], ["Bi", "2e", 0.8794, 0.25, 0.1581], ["O", "2e", 0.3411, 0.25, 0.9809], ["O", "2e", 0.6858, 0.25, 0.3168], ["O", "2e", 0.9909, 0.25, 0.688]], "relaxed_in": "r²SCAN+rVV10", "starting_structure": "a calculated one from the Alexandria database"}, "ground_state": {"method": "r²SCAN+rVV10", "program": "dft", "energy_above_hull_meV_per_atom": 48, "magnetic_order": "none"}, "run_times": {"this_property": ["r²SCAN+rVV10 single point with band energies, 5 runs (12 atoms, 48 k-points): from 7 s (bands at 72 k-points) to 24 s (bands at 320 k-points) on 16 vCPUs, summing to 65 s.", "r²SCAN+rVV10 single point with band energies (12 atoms, 48 k-points, bands at 1 k-point): 11 s on 4 vCPUs (Intel Xeon).", "BoltzTraP2, band interpolation and Boltzmann transport (12 atoms, 5 bands, 567 irreducible k-points): 6 s on 4 vCPUs (AMD EPYC).", "Together these used 18 vCPU-minutes."]}}